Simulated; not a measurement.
{"formula": "Zn4B6O13", "space_group": "I-43m", "property": "point defect", "of": {"defect": "interstitial H"}, "method": {"name": "HSE06 supercell at one k-point, with the atoms held where r²SCAN left them after a search in PBEsol, and corrected for its size", "program": "VASP 6.6.1, with our DFT code for the band gap and the permittivities, and pydefect 0.10.1 for the correction", "known_error": "Hydrogen's levels were 0.09 eV from measured ones on average in eight semiconductors, though in wide gaps it came out deep where a shallow state is also seen."}, "notes": ["Charges from +1 to −1 were calculated, in a supercell of 92 atoms whose images lie 10.6 Å apart. There, at one mean-value k-point, away from Γ, VASP relaxed twelve defect structures with PBEsol, and then, with r²SCAN, the best at each charge that the defect held. A relaxation stops, often at its first step in the second functional, once it is predicted to gain under 4 meV more in the first or 8 meV in the second, and that gain is counted. One that runs out of steps may have up to 50 meV left. The size correction (after Kumagai and Oba) uses a static permittivity of 7.3.", "Only its likeliest places were calculated, so a lower one may have been missed. Only the nearest neighbours are listed, so longer bonds may be left out.", "The remaining notes are on the crystal's structure and ground state.", "The gap in r²SCAN is typically 20 to 30% too narrow, by our tests."], "caution": "Some of these results are doubtful; see the notes after them.", "values": {"host_band_gap_eV": 5.48, "stable_charges": [1, -1], "transition_levels": [{"charges": "+1/-1", "above_valence_band_eV": 4.17, "below_conduction_band_eV": 1.3}]}, "structure": {"cell": {"a": 7.462}, "sites": [["Zn", "8c", 0.1527, 0.1527, 0.1527], ["B", "12d", 0.25, 0.5, 0], ["O", "2a", 0, 0, 0], ["O", "24g", 0.14, 0.14, 0.4151]], "relaxed_in": "r²SCAN", "starting_structure": "a measured one from the Crystallography Open Database"}, "ground_state": {"method": "r²SCAN", "program": "our DFT code", "energy_above_hull_meV_per_atom": 0, "magnetic_order": "none"}, "notes_on_the_results": {"notes": ["VASP then ran HSE06 on four of the defect's structures and on the perfect cell, with the atoms held. Those are the states that were stable in r²SCAN or might become so, and the hybrid hasn't tested any other charge. The valence-band top is the perfect cell's highest level, moved by r²SCAN's step from its k-point to the true top, and the gap of 5.5 eV is HSE06's by our DFT code.", "As the Fermi level rises through the gap, the defect's charge goes from +1 to −1. (+1/−1) lies 4.17 eV above the valence-band top and 1.30 eV below the conduction-band bottom. It takes more than one electron at once (negative U), and there the charge 0 lies 0.87 eV higher.", "Counting from the valence-band top, the study from r²SCAN's energies, in the same gap, has (+1/−1) at 4.07 eV.", "At a charge of +1, it has 1 O at 1.08 Å. At a charge of −1, it has 2 Zn at 1.78 Å and 1 O at 2.16 Å.", "HSE06 often makes so wide a gap too narrow, by a few tenths of an eV or, in the widest, by over 2 eV, so levels may lie further from one edge or both than is given, and one just inside the true gap may be missed."]}, "run_times": {"this_property": ["Our DFT code, r²SCAN single point (23 atoms, 4×4×4 k-mesh): 10 s on 4 vCPUs (AMD EPYC).", "Our DFT code, HSE06 single point with band energies (23 atoms, 3×3×3 k-mesh, bands at 1 k-point): 18 s on 16 vCPUs (AMD EPYC).", "Our DFT code, r²SCAN single point with band energies (23 atoms, 5×5×5 k-mesh, bands at 4 k-points): 12 s on 4 vCPUs (AMD EPYC).", "Our DFT code, r²SCAN DFPT Γ-point phonons, permittivity and Born charges with their ground state (23 atoms, 4×4×4 k-mesh, further k-points of its own for the field's response): 81 s on 4 vCPUs (AMD EPYC 9R45).", "pydefect, finite-size charge corrections, 21 runs: 1 to 4 s each on 4 vCPUs (AMD EPYC), summing to 47 s.", "Its runs, timed or not, include those on the perfect crystal, and the semilocal search for the defect's structures."]}}